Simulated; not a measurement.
{"formula": "Hf2Ni2AlSb", "space_group": "I-42d", "property": "refractive index and optical absorption", "method": {"name": "r²SCAN by independent particles, moved to HSE06's gap, without excitons, local fields, phonons or spin–orbit coupling", "program": "dft", "known_error": "In our tests on 54 crystals with direct gaps over 1.2 eV, it missed the refractive index measured below the gap by 3% on average, while Abbe numbers were about a quarter too high, and absorption near the edge was often only half the measured."}, "notes": ["If p, d or f levels of Sb form a band edge, spin–orbit coupling mixes them, which can brighten a weak or forbidden transition, though not one that parity forbids.", "The onsets share the error of HSE06's gap. In our tests on eight compounds of Cr, Fe, Co or Ni without moments, HSE06's gap was always wider than the measured one, by 0.5 to 2.3 eV, about as much as it lay above plain r²SCAN's.", "The remaining notes are on the crystal's structure and ground state.", "In an intermetallic compound, boride, carbide or silicide of a transition metal, the gap in r²SCAN can be too wide as well as too narrow."], "caution": "Some of these results are doubtful; see the notes after them.", "values": {"refractive_index_at_long_wavelengths": 4.45, "electronic_permittivity": 19.8, "refractive_index_at_589_nm": 4.58, "refractive_index_at_589_nm_by_polarisation": {"across c": 4.45, "along c": 4.83}, "birefringence_at_long_wavelengths": 0.021, "birefringence_at_589_nm": 0.38, "abbe_number": null, "onset_of_direct_absorption_at_1_per_μm_eV": 0.81, "onset_above_band_gap_eV": 0.16, "onset_of_direct_absorption_at_10_per_μm_eV": 1.36, "direct_absorption_at_589_nm_per_μm": 46, "efficiency_of_an_ideal_solar_cell_0.5_μm_thick_by_direct_absorption_percent": 18.7}, "structure": {"cell": {"a": 5.984, "c": 11.969}, "sites": [["Hf", "8c", 0, 0, 0.2436], ["Ni", "8d", 0.2467, 0.25, 0.125], ["Al", "4a", 0, 0, 0], ["Sb", "4b", 0, 0, 0.5]], "relaxed_in": "r²SCAN", "starting_structure": "a calculated one from the Open Quantum Materials Database"}, "ground_state": {"method": "r²SCAN", "program": "dft", "energy_above_hull_meV_per_atom": 0, "magnetic_order": "none"}, "notes_on_the_results": {"notes": ["Every transition is moved down by 0.01 eV, which makes the least direct gap 0.65 eV, as in HSE06. That is also its band gap.", "The transition across r²SCAN's least direct gap, at Γ, is forbidden or nearly so: its Kane energy 2|p|²/m is under 0.01 eV. The first transition at that point whose mean Kane energy is 1 eV or more lies 1.34 eV higher.", "The polarisations' onsets lie close together: their spread, from where one reaches 1 per μm to where all do, is 0.06 eV.", "Up to 8 eV, the mean ε₂, smoothed by 0.1 eV, has peaks of 20 at 1.9 eV and 23 at 3.5 eV.", "Light of 589 nm lies above the direct gap, so the index there is the real part of a complex one, which we haven't tested and which can change fast with the wavelength. The mean index doesn't rise from 656 nm to 486, where it is 5.02 and 4.05, so it has no Abbe number.", "Sunlight (AM1.5G) offers 61.1 mA/cm² above the band gap of 0.65 eV, of which a film 500 nm thick on a mirror, with no reflection at its front, absorbs 54.2. With only the radiative loss of a perfect absorber with that gap, a film's efficiency would be 18.7%.", "Spin–orbit coupling, which is left out, narrows the least direct gap by 0.07 eV, and may move the onsets by as much."]}, "run_times": {"this_property": ["HSE06 single point with band energies (12 atoms, 75 k-points, bands at 7 k-points): 65 s on 16 vCPUs (AMD EPYC).", "r²SCAN single point with independent-particle optics (12 atoms, 147 k-points, 189 bands, k·p interpolation between the k-points): 1.8 min on 4 vCPUs (AMD EPYC).", "r²SCAN single point with independent-particle optics (12 atoms, 147 k-points, 1 k-point for the optics, 57 empty bands): 39 s on 4 vCPUs (AMD EPYC).", "Together these used 27 vCPU-minutes."]}}